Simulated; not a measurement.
{"formula": "Ni12CuSb3", "space_group": "P4/mmm", "property": "relaxed structure and formation energy", "method": {"name": "r²SCAN", "program": "dft", "known_error": "On magnetic metals in our tests, it missed measured formation enthalpies by 0.08 eV per atom and volumes by 2% on average. Its competing phases and elements may have used any of our builds. Put on one zero, their energies agreed within 0.13 meV per atom in nine of ten, but about one magnetic run in fifty ended in another state."}, "notes": ["A learned potential took the relaxation's first steps, and DFT finished it. No distortion of lower symmetry was looked for, except any that an order of spins or orbitals brings, so the crystal may be unstable against one.", "The values with spin–orbit coupling rest on a further run, with no atom moved and the spins started along c. All the others leave it out.", "The hull is built from a list of measured and predicted phases of these elements, in the same method. Most of those were relaxed by a learned potential and then loosely by DFT, which in a few left the potential's cell as it was.", "In our tests the cohesive energies of 22 transition metals missed by 0.4 eV per atom on average, and a compound carries its elements' errors in proportion.", "The states at the Fermi level are averaged over about 0.1 eV.", "A label such as Ni1 counts that element's sites, in the structure's order.", "The formation energy is relative to ferromagnetic fcc Ni, fcc Cu and rhombohedral Sb.", "Our list of phases has no other structure of this formula, so none was compared.", "r²SCAN can give a metal moments that are too large, or that the real one lacks, and can choose the wrong order."], "caution": "Some of these results are doubtful; see the notes after them.", "structure": {"cell": {"a": 3.672, "c": 14.361}, "sites": [["Ni", "1a", 0, 0, 0], ["Ni", "1b", 0, 0, 0.5], ["Ni", "2g", 0, 0, 0.2476], ["Ni", "4i", 0, 0.5, 0.1138], ["Ni", "4i", 0, 0.5, 0.3718], ["Cu", "1c", 0.5, 0.5, 0], ["Sb", "1d", 0.5, 0.5, 0.5], ["Sb", "2h", 0.5, 0.5, 0.2383]], "relaxed_in": "r²SCAN", "before_relaxation": {"source": "a calculated one from the Alexandria database", "space_group": "P4/mmm", "cell": {"a": 3.701, "c": 14.518}, "sites": [["Ni", "1a", 0, 0, 0], ["Ni", "1b", 0, 0, 0.5], ["Ni", "2g", 0, 0, 0.2477], ["Ni", "4i", 0, 0.5, 0.1147], ["Ni", "4i", 0, 0.5, 0.372], ["Cu", "1c", 0.5, 0.5, 0], ["Sb", "1d", 0.5, 0.5, 0.5], ["Sb", "2h", 0.5, 0.5, 0.2382]]}}, "values": {"formation_energy_eV_per_atom": -0.062, "energy_above_hull_meV_per_atom": 34, "cohesive_energy_eV_per_atom": 4.27, "band_gap_eV": 0.0, "states_at_fermi_level_per_eV_per_atom": 0.4, "unenhanced_sommerfeld_coefficient_mJ_per_K2_per_mol_of_atoms": 0.94, "density_g_per_cm3": 9.71, "volume_Å3_per_atom": 12.11, "magnetic_order": "ferromagnetic", "kind_of_order_is_decided_in_this_method": false, "net_moment_μB_per_formula_unit": 1.33, "formation_energy_with_spin_orbit_eV_per_atom": -0.059, "band_gap_with_spin_orbit_eV": 0.0, "states_at_fermi_level_with_spin_orbit_per_eV_per_atom": 0.41, "dimensions_of_bonding": 3, "is_polar": false, "nearest_neighbours_Å": {"Ni–Cu": 2.46, "Ni–Ni": 2.46, "Ni–Sb": 2.56}, "neighbours": {"Ni1": "8 Ni at 2.46 Å and 4 Cu at 2.60 Å [cuboctahedron]", "Ni2 and Ni3": "4 Sb at 2.60 Å and 8 Ni at 2.56 to 2.66 Å [cuboctahedron]", "Ni4": "8 Ni (2 at 2.46, 4 at 2.60 and 2 at 2.66 Å), 2 Cu at 2.46 Å and 2 Sb at 2.56 Å [cuboctahedron]", "Ni5": "8 Ni (2 at 2.56 and 6 at 2.60 Å) and 4 Sb (2 at 2.60 and 2 at 2.66 Å) [cuboctahedron]", "Cu": "12 Ni (8 at 2.46 and 4 at 2.60 Å) [cuboctahedron]", "Sb1 and Sb2": "12 Ni at 2.56 to 2.66 Å [cuboctahedron]"}, "shortest_distances_of_other_pairs_Å": {"Cu–Sb": 3.42, "Cu–Cu": 3.67, "Sb–Sb": 3.67}, "lowest_mixture_of_other_formulas": [{"formula": "Ni", "share_of_atoms": 0.562}, {"formula": "NiSb", "space_group": "P6_3/mmc", "share_of_atoms": 0.375, "formation_energy_eV_per_atom": -0.255, "structure_is_from": "the Materials Project"}, {"formula": "Cu", "share_of_atoms": 0.062}], "energy_above_that_mixture_meV_per_atom": 34}, "notes_on_the_results": {"notes": ["The relaxed crystal is itself among the listed phases, one from Alexandria.", "The magnetic order is undecided, since the lowest states are too close to rank with confidence."]}, "run_times": {"relaxation_and_ground_state": ["The learned potential PET-OMat, first guess at the structure, which DFT may not use (16 atoms): 15 s on 4 vCPUs (AMD EPYC).", "r²SCAN single point, 8 runs (16 atoms): from 12 s (196 k-points, light settings) to 45 s (200 k-points, spin-polarised, light settings) on 4 vCPUs, summing to 4.7 min.", "r²SCAN single point, 13 runs (spin-polarised): from 26 s (16 atoms, 196 k-points, light settings) to 3.5 min (32 atoms, 128 k-points, light settings) on 16 vCPUs (Intel Xeon), summing to 21 min.", "r²SCAN relaxation (16 atoms, 196 k-points, spin-polarised, 5 steps): 23 s on 16 vCPUs (Intel Xeon).", "r²SCAN single point (32 atoms, 128 k-points, spin-polarised, light settings): 5.8 min on 16 vCPUs (Intel Xeon).", "r²SCAN single point with band energies (16 atoms, 1,296 k-points, bands at 130 k-points, spin-polarised): 83 s on 16 vCPUs (Intel Xeon).", "r²SCAN single point with density of states (16 atoms, 98 k-points, 784-point k-mesh for the density of states, spin-polarised): 16 s on 16 vCPUs (AMD EPYC).", "r²SCAN+SOC single point with density of states (16 atoms, 98 k-points, 784-point k-mesh for the density of states): 2.4 min on 16 vCPUs (Intel Xeon).", "Together these used 8.6 vCPU-hours."]}}